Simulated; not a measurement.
{"reaction": "[AlMe2(OAc)]2 → 2 AlMe2(OAc)", "what": "Splitting the dimer of (acetato)dimethylaluminium, in the gas", "ligands": {"Me": "methyl", "OAc": "acetato"}, "about": "Each species is calculated as one uncharged molecule in vacuum, in its lowest form found, whatever its form in a real solid, liquid or vapour. Molecules are chosen to fill series, and some have never been made.", "series": ["Splitting the dimer of MMe2(OAc), in the gas", "Splitting the dimer of AlMe2Z, in the gas"], "method": {"program": "The DFT code, in Gaussian basis sets, with all electrons and scalar relativity (X2C).", "structures": "Shapes, conformers and spins were searched with the learned potential OrbMol-v2. The lowest few of each spin were then relaxed in PBE0-D3(BJ), which also gave the harmonic vibrations. That used x2c-TZVPPall on C and H, and the energies' basis on other atoms.", "energies": "Single points on those structures, each with a search for lower electronic states, in x2c-TZVPPall (quadruple zeta from K on) with added diffuse functions, and with no counterpoise correction. Open shells are unrestricted, and so is a singlet where that lowers it. Each species has the spin that is lowest in ωB97M-V, which is the main method. ωB97M(2) is a double hybrid.", "CCSD(T)": "On restricted Hartree–Fock orbitals, in x2c-TZVPPall, plus MP2's change on going to x2c-QZVPPall with added diffuse functions. Hf to Hg instead have cc-pwCVTZ-PP and cc-pwCVQZ-PP, with core potentials. The valence is correlated, with any shells just under it, and the rest is frozen. It isn't extrapolated to a complete basis.", "thermal_terms": "An ideal gas at 1 bar, of rigid rotors with PBE0-D3(BJ)'s unscaled harmonic vibrations. The entropy of modes under about 100 cm⁻¹ is damped by Grimme's formula. Only one conformer counts, so entropies and free energies of floppy molecules are rough. All the methods share these terms, and the spin–orbit shift.", "charges_and_bond_orders": "Intrinsic charges and spin populations come from the DFT code's own form of intrinsic atomic orbitals, and bond orders are Wiberg–Mayer indices in similar orbitals.", "spin_orbit_coupling": "Only degenerate radicals' first-order lowering is counted, from their PBE0 orbitals, or for a free atom from the DFT code's built-in PBE atom."}, "check_against_measurements": "This reaction counts as unchecked, as the check had too few cases like it. On 20 measured enthalpies of splitting dimers (halides of Li, Na, K, Al, Ga, In, Sn and Fe, and Al2Me6), ωB97M-V is off by a mean of 5 kJ/mol (3.1%), and passes the marks that were set beforehand.", "check_of_the_search": "Of 139 random reactions that were searched again, with 2.5 times the effort and other random starts, 0 of 263 species and 2 of 32 saddles came out over 4 kJ/mol lower. The largest fall in a barrier was 41 kJ/mol (13%). The reaction enthalpies moved by a mean of 0.1 kJ/mol (0.04%). That leaves out 1 whose repeat hadn't ended.", "products_less_reactants": {"enthalpy_at_298_K_kJ_per_mol": {"ωB97M-V": 120.5, "PBE0-D3(BJ)": 121.1, "r²SCAN-D4": 122.8, "ωB97M(2)": 111.8, "CCSD(T)": 118.3}, "agreement": "The 5 values agree on its sign. They span 11 kJ/mol, or 9% of ωB97M-V's.", "its_parts_kJ_per_mol": {"ωB97M-V electronic energy": 126.6, "spin–orbit shift": 0.0, "PBE0-D3(BJ) zero-point energy": -4.6, "heating to 298 K": -1.5}, "PBE0-D3(BJ)_entropy_at_298_K_J_per_mol_K": 169, "ωB97M-V_Gibbs_energy_at_1_bar_kJ_per_mol": {"298 K": 70, "500 K": 34, "700 K": -2}, "D3(BJ)_dispersion's_part_of_PBE0's_value_kJ_per_mol": 22.0}, "ceilings_on_the_rate": {"method": "A rough ceiling, as no path was searched: the equilibrium constant, times the rate at which the two products would rejoin if every collision of hard spheres 5 Å across did so, and at most kT/h. A barrier to rejoining, a change of spin or the need to line up makes the real rate lower, perhaps by powers of ten. It's the forward rate alone, in the high-pressure limit, so a small molecule at a reactor's pressure can be far slower, and a surface far faster. The rates aren't checked against measurements, and an error of 10 kJ/mol changes one 8-fold at 300 °C. The methods share their entropies, whose error can be tenfold too, and isn't in the spread.", "200 °C": {"log10_of_the_rate_per_s": {"ωB97M-V": 5.2, "PBE0-D3(BJ)": 5.1, "r²SCAN-D4": 4.9, "ωB97M(2)": 6.1, "CCSD(T)": 5.4}, "spread_across_methods_in_powers_of_ten": 1.2, "in_ωB97M-V": {"set_by": "the products' parting", "ΔH_kJ_per_mol": 118, "log10_of_the_prefactor_of_exp(−ΔH/RT)_per_s": 18.2}}, "300 °C": {"log10_of_the_rate_per_s": {"ωB97M-V": 7.5, "PBE0-D3(BJ)": 7.4, "r²SCAN-D4": 7.3, "ωB97M(2)": 8.3, "CCSD(T)": 7.7}, "spread_across_methods_in_powers_of_ten": 1.0, "in_ωB97M-V": {"set_by": "the products' parting", "ΔH_kJ_per_mol": 116, "log10_of_the_prefactor_of_exp(−ΔH/RT)_per_s": 18.1}}, "400 °C": {"log10_of_the_rate_per_s": {"ωB97M-V": 9.1, "PBE0-D3(BJ)": 9.1, "r²SCAN-D4": 9.0, "ωB97M(2)": 9.8, "CCSD(T)": 9.3}, "spread_across_methods_in_powers_of_ten": 0.9, "in_ωB97M-V": {"set_by": "the products' parting", "ΔH_kJ_per_mol": 115, "log10_of_the_prefactor_of_exp(−ΔH/RT)_per_s": 18.0}}}, "species": [{"species": "[AlMe2(OAc)]2", "name": "(acetato)dimethylaluminium dimer", "formula": "C8H18Al2O4", "spin": "singlet", "starts_relaxed": {"by the learned potential": 80, "by DFT, until clearly higher": 4}, "in_PBE0-D3(BJ)": {"bonds_to_the_centre": [{"ligand": "Me", "count": 4, "distances_Å": {"Al–C": 1.951}, "bond_order": 0.79, "relaxed_force_constant_N_per_m": 233, "ligand's_intrinsic_charge_e": -0.42}, {"ligand": "OAc", "count": 2, "binds": "bridging", "distances_Å": {"Al–O": [1.843, 1.843]}, "sum_of_those_bonds'_orders": 0.97, "ligand's_intrinsic_charge_e": -0.38}], "angles_degrees": {"C–Al–C": [124], "C–Al–O": [105, 106, 107, 109], "O–Al–O": [105]}, "distance_between_the_centres_Å": 4.034, "bond_order_between_the_centres": 0.0, "centre's_charge_e": {"intrinsic": 1.22, "Bader": 2.43}, "dipole_moment_D": 1.71, "highest_filled_level_eV": -7.03, "orbital_gap_eV": 6.2, "zero_point_energy_kJ_per_mol": 652.8, "entropy_at_298_K_J_per_mol_K": 644, "strongest_harmonic_infrared_bands_[cm⁻¹,km/mol]": [[714, 660], [721, 240], [1224, 151], [1531, 799], [1700, 1449]], "atoms_Å": "Al 0.000 0.000 0.000; C -1.074 -0.988 1.295; H -0.508 -1.798 1.765; H -1.956 -1.440 0.830; H -1.435 -0.339 2.098; C -0.691 1.486 -1.066; H -0.826 2.388 -0.462; H -1.671 1.240 -1.487; H -0.038 1.756 -1.901; O 2.320 -0.621 -2.495; C 1.334 -1.348 -2.227; C 0.932 -2.376 -3.233; O 0.649 -1.261 -1.176; H 0.158 -1.935 -3.866; H 0.501 -3.243 -2.736; H 1.773 -2.655 -3.861; Al 3.549 0.579 -1.829; C 5.284 -0.126 -2.374; H 5.437 -1.154 -2.033; H 6.108 0.471 -1.972; H 5.395 -0.129 -3.463; C 2.956 2.400 -2.222; H 2.694 2.521 -3.278; H 3.753 3.120 -2.011; H 2.082 2.704 -1.640; O 1.476 0.564 0.949; C 2.728 0.609 0.980; C 3.380 1.001 2.265; O 3.475 0.362 -0.001; H 3.555 2.080 2.232; H 4.345 0.511 2.365; H 2.733 0.784 3.111"}}, {"species": "AlMe2(OAc)", "name": "(acetato)dimethylaluminium", "formula": "C4H9AlO2", "spin": "singlet", "starts_relaxed": {"by the learned potential": 24, "by DFT, until clearly higher": 1}, "in_PBE0-D3(BJ)": {"bonds_to_the_centre": [{"ligand": "Me", "count": 2, "distances_Å": {"Al–C": 1.947}, "bond_order": 0.81, "relaxed_force_constant_N_per_m": 236, "ligand's_intrinsic_charge_e": -0.4}, {"ligand": "OAc", "count": 1, "binds": "by 2 of its 2 possible donor atoms", "distances_Å": {"Al–O": [1.917, 1.918]}, "sum_of_those_bonds'_orders": 0.79, "ligand's_intrinsic_charge_e": -0.48}], "angles_degrees": {"C–Al–C": [125], "C–Al–O": [112], "O–Al–O": [69]}, "centre's_charge_e": {"intrinsic": 1.28, "Bader": 2.39}, "dipole_moment_D": 2.21, "highest_filled_level_eV": -7.49, "orbital_gap_eV": 7.0, "zero_point_energy_kJ_per_mol": 324.1, "entropy_at_298_K_J_per_mol_K": 406, "strongest_harmonic_infrared_bands_[cm⁻¹,km/mol]": [[731, 182], [747, 221], [1446, 70], [1549, 295], [1586, 239]], "atoms_Å": "Al 0.000 0.000 0.000; C 0.327 -1.711 0.869; H 1.388 -1.843 1.103; H -0.217 -1.789 1.815; H 0.023 -2.557 0.247; C 0.402 1.741 0.771; H 1.468 1.841 0.996; H 0.131 2.563 0.104; H -0.134 1.893 1.712; O 0.345 -0.062 -1.886; C -0.912 -0.043 -2.060; C -1.518 -0.103 -3.414; O -1.629 0.007 -1.012; H -1.796 -1.140 -3.616; H -2.424 0.498 -3.446; H -0.803 0.220 -4.167"}}], "notes_on_the_results": {"remarks": ["The dimer is bridged by 2 OAc."]}, "run_times": ["search over shapes, conformers and spins, with the learned potential OrbMol-v2, 2 runs (16 to 32 atoms): 92 to 930 s each on 4 vCPUs (AMD EPYC).", "PBE0-D3(BJ) relaxations and vibrations, in the DFT code (32 atoms): 1,168 s on 16 vCPUs (AMD EPYC).", "single points in four functionals, with PBE0's charges and bond orders, in the DFT code (32 atoms): 154 s on 16 vCPUs (AMD EPYC).", "PBE0-D3(BJ) relaxations and vibrations, in the DFT code (16 atoms): 121 s on 8 vCPUs (AMD EPYC).", "single points in four functionals, with PBE0's charges and bond orders, in the DFT code (16 atoms): 70 s on 8 vCPUs (AMD EPYC).", "CCSD(T) in a triple-zeta basis, and MP2 in a quadruple-zeta one, in the DFT code (32 atoms): 47 s on one H200.", "CCSD(T) in a triple-zeta basis, and MP2 in a quadruple-zeta one, in the DFT code (16 atoms): 114 s on 16 vCPUs (AMD EPYC)."]}